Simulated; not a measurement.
{"formula": "SmScO3", "space_group": "Pnma", "property": "the electronic and static permittivities, Born charges and optical vibrations at Γ", "method": {"name": "the dielectric response, starting from the crystal as relaxed in revPBE", "program": "our DFT code", "run_in": "revPBE", "as_run": ["Our DFT code calculated the response to a field and the vibrations at Γ by perturbation theory in revPBE, for the relaxed crystal."], "by_quantity": ["birefringence: revPBE, of the electrons alone, at long wavelengths; in size", "refractive index: revPBE, of the electrons alone, at long wavelengths"], "in_general": "Perturbation theory gives the electronic permittivity and, except in most magnets, the Born charges. Where it can't take the ground state's functional, another stands in. Harmonic vibrations give the ions' part. Against measurements, r²SCAN's electronic permittivity was typically 5% off (HSE06's 2%), at worst 31% high or 66% low, and the top frequency 3%. Across 120 crystals, r²SCAN's static permittivity was typically 4% off below 20, and 21% above. Our DFT code gives the electrons' response and force constants. A repeat uses VASP. Our own scripts take slopes where runs give only forces or Berry phases, impose symmetry and sum rules, find the modes, and apply Gonze and Lee's formulas.", "caveats": ["Our PAW files hold the 4f electrons of Sm in the core, as those of a trivalent ion, so its 4f moments and levels are left out unless a method treats that shell by name."]}, "notes": ["Our DFT code calculated the response to a field and the vibrations at Γ by perturbation theory in revPBE, for the relaxed crystal."], "values": {"electronic_permittivity": 4.8, "static_permittivity": 29.6, "refractive_index": 2.191, "birefringence": 0.063, "lowest_optical_vibration_at_Γ_in_cm⁻¹": 83, "highest_vibration_at_Γ_without_the_longitudinal_shift_in_cm⁻¹": 623, "highest_vibration_at_Γ_with_the_longitudinal_shift_in_cm⁻¹": 631}, "structure": {"cell": {"a": 5.833, "b": 8.103, "c": 5.578}, "sites": [["Sm", "4c", 0.0583, 0.25, 0.4817], ["Sc", "4a", 0, 0, 0], ["O", "4c", 0.452, 0.25, 0.6188], ["O", "8d", 0.198, 0.5629, 0.6968]], "relaxed_in": "revPBE", "starting_structure": "a measured one from the Crystallography Open Database"}, "notes_on_the_results": {"notes": ["Electronic permittivity ε∞, with the ions held: 4.86 along a, 4.63 along b and 4.91 along c, with a mean of 4.80. Well below the gap and above the vibrations, the mean gives a refractive index of 2.191, and the birefringence is 0.063.", "Born charges in e, as means over directions: Sm +3.92 (principal values +3.55, +3.91 and +4.30), Sc +4.04, O1 −2.67 (principal values −3.09, −2.94 and −1.96), O2 −2.65 (principal values −3.34, −2.48 and −2.13).", "Static permittivity, with the ions free and the cell held: 26.2 along a, 32.1 along b and 30.6 along c, with a mean of 29.6. Of the 24.8 that the ions add to the mean, 5.04 comes from the vibration at 122 cm⁻¹ (kinetic energy 69% O, 20% Sm and 11% Sc), 4.15 from that at 156 cm⁻¹ (54% O, 30% Sm and 16% Sc) and 2.73 from that at 256 cm⁻¹ (75% Sc and 24% O). The lowest vibration that adds 0.1 or more is at 92 cm⁻¹ (82% Sm and 14% Sc), and adds 0.27. The polar vibrations' mean frequency, weighted by what each adds and taken over inverse squares, is 175 cm⁻¹.", "Optical vibrations at Γ, without the longitudinal shift, run from 83 to 623 cm⁻¹, and number 57. The lowest one's kinetic energy is 77% Sm and 16% O, and the highest one's 100% O. With the field that a long polar wave brings, the highest frequency in any direction is 631 cm⁻¹, and that vibration's kinetic energy is 76% O and 19% Sc."]}, "run_times": {"this_calculation": ["Our DFT code, revPBE DFPT Γ-point phonons, permittivity and Born charges with their ground state (20 atoms, 36 k-points, 144-point k-mesh for the field's response in a reduced basis): 94 s on 16 vCPUs (AMD EPYC)."]}}